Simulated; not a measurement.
{"formula": "Mg2Si", "space_group": "P4/nmm", "property": "Bader charges", "method": {"name": "r²SCAN, with Bader's analysis of the density", "program": "our DFT code", "known_error": "In our tests on over 100 crystals, our DFT code's and VASP's mean charges of an element differed by 0.01 e in the median, and by about 0.3 e at most, in perchlorates, where our DFT code's match a calculation with all the electrons."}, "notes": ["A Bader charge is not an oxidation state: in a salt it's usually smaller, and in an alloy it also counts how the atoms share the space.", "Our own script averages the atoms' charges, and gives any maximum of the density on a bond between two like atoms of a non-metal or metalloid to those atoms.", "Electrons between the atoms, as in an electride, count as an atom's unless the density has a maximum there."], "structure": {"origin_choice": 2, "cell": {"a": 4.171, "c": 6.874}, "sites": [["Mg", "2a", 0.75, 0.25, 0], ["Mg", "2c", 0.25, 0.25, 0.3582], ["Si", "2c", 0.25, 0.25, 0.7463]], "relaxed_in": "r²SCAN", "starting_structure": "a calculated one from the Materials Project"}, "values": {"mean_charges_e": {"Mg": 1.53, "Si": -3.07}, "mean_basin_volumes_Å3": {"Mg": 7.0, "Si": 45.7}}, "ground_state": {"method": "r²SCAN", "program": "our DFT code", "energy_above_hull_meV_per_atom": 128, "magnetic_order": "none"}, "notes_on_the_results": {"notes": ["The remaining notes are on the crystal's structure and ground state.", "The crystal lies 128 meV per atom above another structure of this formula, a measured one (COD 1537740) in space group Fm-3m."]}, "run_times": {"this_property": ["Our DFT code, r²SCAN single point with Bader charges (6 atoms, 720 k-points): 9 s on 4 vCPUs (AMD EPYC)."]}}